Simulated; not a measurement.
{"formula": "Ti2AlN", "space_group": "P6_3/mmc", "property": "relaxed structure and ground state", "method": {"name": "AM05", "program": "VASP 6.6.1", "in_general": "The crystal is relaxed with density functional theory in VASP, a plane-wave PAW code, using AM05, a GGA functional, with spin. DFT starts from a learned potential's guess (PET-MAD or PET-OMat) where that lies near the starting structure, and from the starting structure too where the guess goes far. A few collinear magnetic orders are tried wherever a moment survives, and the relaxation keeps the starting symmetry unless such an order lowers it. All this is at 0 K, for perfectly ordered crystals, without zero-point energy, spin–orbit coupling, a Hubbard U or long-range dispersion forces. VASP gives the energies, forces and stresses, and our own optimiser moves the atoms and the cell, with the stress corrected for the finite cutoff.", "caveats": ["H₂ and N₂ may have been run in smaller boxes in this functional, which moves their energies by about 4 and 3 meV per atom."]}, "values": {"volume_Å3_per_atom": 12.84, "density_g_per_cm3": 4.42, "formation_energy_eV_per_atom": -1.236, "band_gap_eV": 0.0, "magnetic_order": "none"}, "structure": {"cell": {"a": 2.959, "c": 13.548}, "sites": [["Ti", "4f", "1/3", "2/3", 0.5849], ["Al", "2c", "1/3", "2/3", 0.25], ["N", "2a", 0, 0, 0]], "relaxed_in": "AM05", "starting_structure": "a calculated one from the Materials Project", "before_relaxation": {"space_group": "P6_3/mmc", "cell": {"a": 2.98, "c": 13.624}, "sites": [["Ti", "4f", "1/3", "2/3", 0.5858], ["Al", "2c", "1/3", "2/3", 0.25], ["N", "2a", 0, 0, 0]]}}, "notes_on_the_results": {"notes": ["Relaxed Ti₂AlN: space group P6_3/mmc, 8 atoms in the primitive cell, 12.84 Å³ per atom, 4.42 g/cm³", "Neighbours: Ti has 3 N at 2.06 Å, 3 Al at 2.82 Å and 9 Ti (3 at 2.86 and 6 at 2.96 Å). Al has 6 Ti at 2.82 Å and 6 Al at 2.96 Å [anticuboctahedron]. N has 6 Ti at 2.06 Å [NTi₆ octahedron].", "Formation energy: −1.236 eV per atom, from ω-Ti (space group P6/mmm; AM05 puts this form 16 meV per atom lower than hcp Ti), fcc Al (space group Fm-3m) and N₂ molecules.", "Magnetism: no moments. No lower state came from starting with parallel spins.", "Band gap (AM05): none, so it is a metal. The density of states at the Fermi level, averaged over about 0.1 eV, is 0.48 per eV per atom."]}, "run_times": {"this_calculation": ["VASP, AM05 single point, 4 runs (8 atoms): from 20 s (363 k-points, light settings) to 37 s (363 k-points, spin-polarised, light settings) on 16 vCPUs, summing to 2.1 min.", "The learned potential PET-OMat, finite-difference Hessian to precondition DFT's relaxation, 2 runs (8 atoms): 7 to 10 s each on 4 vCPUs (AMD EPYC).", "VASP, AM05 relaxation, 2 runs (8 atoms, 3 steps): 88 s (507 k-points) and 96 s (300 k-points) on 16 vCPUs (AMD EPYC).", "VASP, AM05 single point with band energies (8 atoms, 507 k-points, bands at 108 k-points): 79 s on 16 vCPUs (AMD EPYC).", "Together these used 1.8 vCPU-hours."]}}